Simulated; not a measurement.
{"material": "amorphous Ge₃₂Sb₁₆Se₃₁Te₂₁", "family": "infrared chalcogenide glasses", "design": {"base": "Ge", "second": "Sb", "second_percent": 16, "third": "Se", "third_percent": 31, "fourth": "Te", "fourth_percent": 21}, "nominal_atomic_percent": {"Ge": 32.0, "Sb": 16.0, "Se": 31.0, "Te": 21.0}, "method": "A learned potential (a NEP) cooled 6 melts of about 100 atoms (starting temperature 1200 K) at 0.7 K/ps, under 0.3 GPa, and another, PET-MAD, annealed them. r²SCAN+rVV10 then relaxed each glass's atoms and volume at 0 K. The melts were cooled under a load, which was chosen to bring six trial glasses near their measured densities. So fast a quench leaves more disorder than a real glass has, and the composition may really crystallise or unmix. The cells were relaxed in r²SCAN+rVV10 at one k-point, without spin, first by VASP and then more tightly by our DFT code, which moved a cell's atoms by up to 0.11 Å. The density, the neighbours, the spectrum and HSE06's levels are our DFT code's, of the cells as it left them. The moduli, the formation energy and any dielectric constant are VASP's, of the cells as VASP had left them. A cell counts as relaxed if no force is over 0.15 eV/Å. A learned potential proposes how the ions follow a strain or a field, and directions in which it slides are pinned. That can leave one cell's modulus a fifth too high. The moduli are Voigt's averages, an upper bound. Neighbours are counted within 0.4 Å of the sum of their covalent radii but not across four-membered rings, and their means are over the atoms. The mean bond length averages each kind of bond's median. The formation energy is from the elements' crystals and molecules, whose runs had their own cutoff and k-meshes, with no correction. The electrons' responses are plain r²SCAN's. The spectrum is our DFT code's, of independent electrons on a 2×2×2 mesh, with the empty bands raised by HSE06's shift. Tauc's line is fitted where α is 100,000 to 400,000 per cm. The index is at 1550 nm, from that spectrum alone. The index leaves out the defects' absorption, below the Tauc gap or under 0.25 eV in r²SCAN. From that cut up to the foot of the range of Tauc's fit, or to 0.2 eV above the cut if that is higher, ε₂ is capped by a curve of Tauc's form, (1 − cut/E)², which is scaled to meet the spectrum there, so that ε₂ falls to zero with no step. That shape is a choice. The index's standard error holds the cut and the cap still. A nearly gapless cell's index can be a fifth from the others'. In plain r²SCAN the mean gap of the cells is 0.58 eV at Γ, but 0.41 eV on the spectrum's mesh, so a gap at Γ can overstate a cell's band gap.", "check_against_measurements": {"summary": "Against measurements on chalcogenide films and glasses, this method's mean error, and its root-mean-square error in a change, were: density 3% low and 4% (32 cases, and 1 with no value); Young's modulus 14% low and 20% (32 cases); index 7% high and 11% (18 cases); dielectric constant κ 4% high and 24% (8 cases, and 2 with no value); Tauc gap 22% low and 29% (27 cases). Over amorphous materials of all sorts, they were 1% high and 2% for 50 bond lengths, and 1% high and 13% for 53 coordination numbers. Between like materials the Tauc gap did no better than predicting no change. There were too few cases to judge dielectric constant κ. No formation energy or thermal conductivity was compared. The check didn't have the cap on the spectrum, or our DFT code's relaxation, spectra and levels, so the errors with those are untested.", "properties": {"density": {"bar": "met", "least_change_taken_as_resolved": "10%"}, "Young's modulus": {"bar": "missed, with an error in a change of 20%, against a bar of 13% and 44% for predicting no change", "least_change_taken_as_resolved": "22%"}, "refractive index": {"bar": "missed, with an error in a change of 11%, against a bar of 3.5% and 22% for predicting no change", "least_change_taken_as_resolved": "13%"}, "mean bond length": {"bar": "missed, with an error in a change of 2.7% among films, against a bar of 2% and 22% for predicting no change", "least_change_taken_as_resolved": "4%"}, "mean coordination number": {"bar": "missed, with an error in a change of 13% (15% among films), against a bar of 10% and 69% for predicting no change", "least_change_taken_as_resolved": "17%"}}, "failed": {"Tauc gap, between like materials": "an error in a change of 29%, against a bar of 9% and 24% for predicting no change"}}, "density_g_per_cm3": {"mean": 5.256, "standard_error": 0.01, "cells": 6}, "youngs_modulus_gpa": null, "refractive_index": {"mean": 4.039, "standard_error": 0.054, "cells": 6}, "static_dielectric_constant": {"mean": 26.601, "standard_error": 0.462, "cells": 2}, "tauc_gap_ev": {"mean": 0.732, "standard_error": 0.027, "cells": 6}, "mean_coordination": {"mean": 2.863, "standard_error": 0.017, "cells": 6}, "mean_bond_length_angstrom": {"mean": 2.616, "standard_error": 0.005, "cells": 6}, "formation_energy_ev_per_atom": {"mean": -0.058, "standard_error": 0.003, "cells": 6}, "reuss_lower_bound_on_youngs_modulus_gpa": null, "neighbours": {"Ge": {"Ge": {"number": 0.594, "median_distance_angstrom": 2.549}, "Sb": {"number": 0.286, "median_distance_angstrom": 2.728}, "Se": {"number": 1.661, "median_distance_angstrom": 2.438}, "Te": {"number": 1.026, "median_distance_angstrom": 2.699}}, "Sb": {"Ge": {"number": 0.573, "median_distance_angstrom": 2.728}, "Sb": {"number": 0.479, "median_distance_angstrom": 2.922}, "Se": {"number": 1.094, "median_distance_angstrom": 2.654}, "Te": {"number": 1.062, "median_distance_angstrom": 2.875}}, "Se": {"Ge": {"number": 1.715, "median_distance_angstrom": 2.438}, "Sb": {"number": 0.565, "median_distance_angstrom": 2.654}}, "Te": {"Ge": {"number": 1.563, "median_distance_angstrom": 2.699}, "Sb": {"number": 0.81, "median_distance_angstrom": 2.875}}}, "spectrum": {"note": "Near and below the gap it includes the defect states that so fast a quench leaves. There one cell's transition can dominate, and so coarse a mesh can exaggerate it.", "photon_energy_ev": [0.2, 0.7, 1.2, 1.7, 2.2, 2.7, 3.2, 3.7], "epsilon_2": [0.0, 1.7, 5.074, 9.316, 12.461, 14.024, 14.344, 13.734]}, "each_cells_hse06_gap_between_levels_at_gamma_ev": [0.847, 0.698, 0.464, 0.923, 0.989, 0.964], "hse06_shift_of_the_spectrum_ev": 0.298, "each_cells_refractive_index": [4.248, 3.982, 3.997, 3.901, 4.138, 3.959], "notes_on_the_results": {"why_null": "Values of youngs_modulus_gpa and reuss_lower_bound_on_youngs_modulus_gpa that aren't known to be sound are left out.", "remarks": ["Cell 3 gave no response to a field. As VASP had left it, its gap in r²SCAN is under 0.25 eV, which is too narrow for a finite field.", "Cell 4 gave no response to a field. As VASP had left it, its electrons didn't converge along every axis, and its response is left out.", "HSE06's highest filled and lowest empty levels at Γ may be a defect's.", "HSE06's shift is how much further apart it puts the six levels on each side of the gap, on average, than r²SCAN does.", "Tauc's line is fitted to the cells' mean r²SCAN spectrum of independent electrons, raised by HSE06's shift, where α is 100,000 to 400,000 cm⁻¹.", "The cells that have a spectrum have a mean density of 5.256 g/cm³.", "These cells' mean spectrum absorbs at the index's wavelength (α is about 20,000 cm⁻¹, before any cap), so that figure is the real part.", "The index depends on the place and the shape of its cut. With a linear ramp from 0.2 eV below the cut to 0.2 eV above it, in place of the cap, it would be 4.089."]}, "run_times": ["melt and quench on a learned NEP in LAMMPS, and an anneal on PET-MAD-S 1.6, 6 runs (100 atoms): 666 to 1,255 s each on 4 vCPUs (AMD EPYC, Intel Xeon).", "r²SCAN+rVV10 relaxation in our DFT code, 6 runs (100 atoms): 77 to 114 s each on 8 vCPUs (AMD EPYC).", "r²SCAN optical spectrum and HSE06 levels in our DFT code, 6 runs (100 atoms): 117 to 144 s each on 16 vCPUs (AMD EPYC)."]}